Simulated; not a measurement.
{"formula": "SrCu2F6", "space_group": "C2/m", "property": "refractive index and optical absorption", "method": {"name": "r²SCAN by independent particles, moved to HSE06's gap, without excitons, local fields, phonons or spin–orbit coupling", "program": "dft", "known_error": "We have no test on magnets, and in our tests on 54 other crystals with direct gaps over 1.2 eV, it missed the refractive index measured below the gap by 3% on average."}, "notes": ["The onsets share the error of HSE06's gap. In our tests on 44 magnetic insulators of 3d metals, HSE06 missed the measured gap, mostly an edge of absorption, by 0.7 eV on average, and was usually too wide.", "The remaining notes are on the crystal's structure and ground state.", "r²SCAN can choose the wrong magnetic order, or give one to a crystal that really has none."], "caution": "Some of these results are doubtful; see the notes after them.", "values": {"refractive_index_at_long_wavelengths": 1.45, "electronic_permittivity": 2.12, "refractive_index_at_589_nm": 1.46, "refractive_index_at_589_nm_by_polarisation": {"at 39° from a": 1.42, "at 44° from c": 1.47, "along b": 1.49}, "birefringence_at_long_wavelengths": 0.064, "birefringence_at_589_nm": 0.069, "abbe_number": 76, "onset_of_direct_absorption_at_1_per_μm_eV": 4.91, "onset_above_band_gap_eV": 0.01, "onset_of_direct_absorption_at_10_per_μm_eV": 5.0, "direct_absorption_at_589_nm_per_μm": 0, "efficiency_of_an_ideal_solar_cell_0.5_μm_thick_by_direct_absorption_percent": 0.0}, "structure": {"cell": {"a": 5.653, "b": 8.763, "c": 5.216, "beta": 94.78}, "sites": [["Sr", "2a", 0, 0, 0], ["Cu", "4h", 0, 0.3312, 0.5], ["F", "4i", 0.3678, 0, 0.2924], ["F", "8j", 0.1607, 0.1857, 0.7176]], "relaxed_in": "r²SCAN", "starting_structure": "a calculated one from the Alexandria database"}, "ground_state": {"method": "r²SCAN", "program": "dft", "energy_above_hull_meV_per_atom": 41, "magnetic_order": "antiferromagnetic"}, "notes_on_the_results": {"notes": ["Every transition is moved up by 3.35 eV, which makes the least direct gap 4.90 eV, as in HSE06. That is also its band gap.", "The transition across r²SCAN's least direct gap is forbidden or nearly so: its Kane energy 2|p|²/m is under 0.01 eV. No transition at that point up to 3.0 eV higher has a mean Kane energy of 1 eV. But absorption is strong just above that gap, so the transition across the least direct gap doesn't describe the edge.", "Some polarisation reaches 1 per μm at 4.90 eV, and at 4.99 eV all of them do, a spread of 0.08 eV. The first polarisation lies perpendicular to the bc plane and the last at 3° from c, 86° apart.", "Up to 12 eV, the mean ε₂, smoothed, has 5 peaks, of which the lowest in energy and the most prominent are 0.40 at 6.1 eV, 0.36 at 7.8 eV, 2.0 at 8.8 eV and 1.0 at 9.6 eV.", "The shift exceeds the gap that it corrects, so the strength of the absorption near the edge is uncertain. Where that absorption is strong, the index is uncertain too, even at long wavelengths. In a magnet one shift for all transitions is crude, and those within an ion's own shell, which colour many such crystals, are missing.", "The remaining notes are on the crystal's structure and ground state.", "The crystal's relaxation began in space group P-31m with 9 atoms in the primitive cell, and didn't keep that symmetry.", "Without a U, the gap in r²SCAN of a compound with moments on an open d shell can be several times too narrow."]}, "run_times": {"this_property": ["HSE06 single point (18 atoms, 32 k-points, spin-polarised): 30 s on 16 vCPUs (AMD EPYC).", "r²SCAN single point with independent-particle optics, 2 runs (18 atoms, 150 k-points, spin-polarised): 51 s (1 k-point for the optics, 37 empty bands) and 9.2 min (65 empty bands) on 16 vCPUs (AMD EPYC).", "Together these used 2.8 vCPU-hours."]}}